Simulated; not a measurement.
{"formula": "Rh3Pt3Sn2", "space_group": "Pmmm", "property": "orbital make-up of the electronic states", "method": {"name": "r²SCAN, with Löwdin's projections of the states", "program": "our DFT code", "known_error": "In our tests on 61 crystals, our DFT code and VASP agreed within 0.05 eV on a centre and 1 point on a share nine times in ten, but another choice of orbitals often changes a share by 10 to 60% of itself, and typically moves a centre by 0.1 eV, or by 0.3 for an early metal's d and 0.7 for a metal's p."}, "notes": ["Our DFT code projects the states on free atoms' orbitals, made orthogonal by Löwdin's method, and our own script averages over energy, so counts and shares are approximate.", "A shell's centre is the mean energy of the middle 80% of its filled states, over all its element's atoms, and its marks are the means around their 10% and 90% points. Its count includes its share of the bonds, so a formally empty shell has one too.", "Energies are from the Fermi level, and states are counted down to −12 eV, or −17 for Sn 5s and Sn 5p. A shell may have gaps between its marks, so its centre is a mean and needn't be a level. Weight in a distant band can pull a mark far out, and the centre too.", "Densities of states are of both spins, and are converged to about 5%, except beside narrow peaks and in dips. Those at the Fermi level are averaged over about 0.1 eV, so beside a steep edge they take in its tail.", "The rest of the states lies in shells that aren't named, such as most elements' outer s, or in no orbital, as between the atoms. Most metals' empty p shells aren't projected on, so their neighbours' counts and shares take in part of that weight.", "These states are calculated without spin–orbit coupling, which would split Pt 5d and Sn 5p."], "values": {"filled_shells": {"Rh 4d": {"electrons_per_atom": 8.3, "centre_eV": -2.38, "lower_mark_eV": -5.1, "upper_mark_eV": -0.6}, "Pt 5d": {"electrons_per_atom": 8.9, "centre_eV": -3.5, "lower_mark_eV": -5.6, "upper_mark_eV": -1.2}, "Sn 5s": {"electrons_per_atom": 1.4, "centre_eV": -7.81, "lower_mark_eV": -10.1, "upper_mark_eV": -0.7}, "Sn 5p": {"electrons_per_atom": 2.5, "centre_eV": -4.7, "lower_mark_eV": -6.9, "upper_mark_eV": -1.6}}, "states_at_the_fermi_level_per_eV_per_atom": 0.66, "mean_states_per_eV_per_atom_in_ranges_from_the_fermi_level": {"−1.5 to 0 eV": 1.26, "−0.3 to 0 eV": 0.7, "0 to 0.3 eV": 0.69, "0 to 1.5 eV": 0.37}, "shares_at_the_fermi_level_percent": {"Rh 4d": 53, "Pt 5d": 26, "Sn 5s": 6, "Sn 5p": 3, "the rest": 12}, "states_at_the_fermi_level_per_eV_per_atom_of_its_element": {"Rh 4d": 0.94, "Pt 5d": 0.46, "Sn 5s": 0.16, "Sn 5p": 0.076}}, "structure": {"cell": {"a": 3.97, "b": 4.019, "c": 7.85}, "sites": [["Rh", "1a", 0, 0, 0], ["Rh", "1c", 0, 0, 0.5], ["Rh", "1f", 0.5, 0.5, 0], ["Pt", "1h", 0.5, 0.5, 0.5], ["Pt", "2r", 0, 0.5, 0.2481], ["Sn", "2s", 0.5, 0, 0.2451]], "relaxed_in": "r²SCAN", "starting_structure": "a calculated one from the Alexandria database"}, "ground_state": {"method": "r²SCAN", "program": "our DFT code", "energy_above_hull_meV_per_atom": 3, "magnetic_order": "none"}, "notes_on_the_results": {"notes": ["Within 1.5 eV of the Fermi level the density of states, per eV and atom and averaged over about 0.1 eV, is highest (2.12) at −1.40 eV. It stays above half of that from −2.28 to −0.53 eV, which reaches beyond those 1.5 eV. Within 1.5 eV of the Fermi level it is lowest (0.14) at +0.90 eV."]}, "run_times": {"this_property": ["Our DFT code, r²SCAN single point with density of states (8 atoms, 405 k-points, 2,448-point k-mesh for the density of states): 23 s on 16 vCPUs (AMD EPYC)."]}}